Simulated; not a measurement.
{"formula": "KLiBaH4", "space_group": "Cmcm", "property": "Bader charges", "method": {"name": "r²SCAN, with Bader's analysis of the density", "program": "our DFT code", "known_error": "In our tests on over 100 crystals, our DFT code's and VASP's mean charges of an element differed by 0.01 e in the median, and by about 0.3 e at most, in perchlorates, where our DFT code's match a calculation with all the electrons."}, "notes": ["A Bader charge is not an oxidation state: in a salt it's usually smaller, and in an alloy it also counts how the atoms share the space.", "Our own script averages the atoms' charges, and gives any maximum of the density on a bond between two like atoms of a non-metal or metalloid to those atoms.", "The remaining notes are on the crystal's structure and ground state.", "The gap in r²SCAN is typically 20 to 30% too narrow, by our tests."], "structure": {"cell": {"a": 5.65, "b": 14.051, "c": 5.612}, "sites": [["K", "4c", 0, 0.1085, 0.25], ["Li", "4c", 0, 0.7593, 0.25], ["Ba", "4c", 0, 0.3772, 0.25], ["H", "4c", 0, 0.575, 0.25], ["H", "4c", 0, 0.9057, 0.25], ["H", "8d", 0.25, 0.25, 0]], "relaxed_in": "r²SCAN", "starting_structure": "a calculated one from the Alexandria database"}, "values": {"mean_charges_e": {"K": 0.78, "Li": 0.87, "Ba": 1.4, "H": -0.76}, "mean_basin_volumes_Å3": {"K": 20.9, "Li": 3.6, "Ba": 28.3, "H": 14.6}}, "ground_state": {"method": "r²SCAN", "program": "our DFT code", "energy_above_hull_meV_per_atom": 34, "magnetic_order": "none"}, "run_times": {"this_property": ["Our DFT code, r²SCAN single point with Bader charges (14 atoms, 160 k-points): 19 s on 4 vCPUs (Intel Xeon)."]}}